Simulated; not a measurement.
{"formula": "BaRuO3", "space_group": "Pm-3m", "property": "relaxed structure and formation energy", "method": {"name": "r²SCAN", "program": "dft", "known_error": "On oxides and halides in our tests, it missed measured formation enthalpies by 0.07 eV per atom and volumes by 1% on average. Its competing phases and elements may have used any of our builds. Put on one zero, their energies agreed within 0.13 meV per atom in nine of ten, but about one magnetic run in fifty ended in another state."}, "notes": ["A learned potential took the relaxation's first steps, and DFT finished it. No distortion of lower symmetry was looked for, except any that an order of spins or orbitals brings, so the crystal may be unstable against one.", "The hull is built from a list of measured and predicted phases of these elements, in the same method. Most of those were relaxed by a learned potential and then loosely by DFT, which in a few left the potential's cell as it was.", "In our tests the cohesive energies of 22 transition metals missed by 0.4 eV per atom on average, and a compound carries its elements' errors in proportion.", "The states at the Fermi level are averaged over about 0.1 eV.", "The formation energy is relative to bcc Ba, hcp Ru and O₂ molecules.", "Without a U, r²SCAN can turn an insulating oxide or halide with moments into a metal.", "The calculation leaves out spin–orbit coupling, which is strong on Ru, and can change or remove the moments, and with them the order and any gap.", "r²SCAN can give a metal moments that are too large, or that the real one lacks, and can choose the wrong order."], "values": {"formation_energy_eV_per_atom": -2.014, "energy_above_hull_meV_per_atom": 32, "cohesive_energy_eV_per_atom": 5.39, "band_gap_eV": 0.0, "states_at_fermi_level_per_eV_per_atom": 0.24, "unenhanced_sommerfeld_coefficient_mJ_per_K2_per_mol_of_atoms": 0.58, "density_g_per_cm3": 7.32, "volume_Å3_per_atom": 12.99, "magnetic_order": "ferromagnetic", "kind_of_order_is_decided_in_this_method": true, "net_moment_μB_per_formula_unit": 2.24, "dimensions_of_bonding": 3, "is_polar": false, "nearest_neighbours_Å": {"Ru–O": 2.01, "Ba–O": 2.84}, "neighbours": {"Ba": "12 O at 2.84 Å [BaO₁₂ cuboctahedron]", "Ru": "6 O at 2.01 Å [RuO₆ octahedron]", "O": "2 Ru at 2.01 Å (180° apart) and 4 Ba at 2.84 Å"}, "shortest_distances_of_other_pairs_Å": {"Ba–Ru": 3.48}, "lowest_mixture_of_other_formulas": [{"formula": "Ba4Ru3O10", "space_group": "Cmce", "share_of_atoms": 0.85, "formation_energy_eV_per_atom": -2.164, "structure_is_from": "the Materials Project"}, {"formula": "RuO2", "space_group": "P4_2/mnm", "share_of_atoms": 0.15, "formation_energy_eV_per_atom": -1.193, "structure_is_from": "the Materials Project"}], "energy_above_that_mixture_meV_per_atom": 4}, "measured": ["Measured: saturation moment per atom 0.16 μB (3C cubic perovskite).", "Measured on BaRuO3 (R-3m): volume 13.78 Å³/atom (diffraction)."], "structure": {"cell": {"a": 4.02}, "sites": [["Ba", "1a", 0, 0, 0], ["Ru", "1b", 0.5, 0.5, 0.5], ["O", "3c", 0, 0.5, 0.5]], "relaxed_in": "r²SCAN", "before_relaxation": {"source": "a calculated one from the Open Quantum Materials Database", "space_group": "Pnma", "cell": {"a": 5.709, "b": 8.072, "c": 5.706}, "sites": [["Ba", "4c", 0.0018, 0.25, 0.5], ["Ru", "4a", 0, 0, 0], ["O", "4c", 0.499, 0.25, 0.4825], ["O", "8d", 0.241, 0.5087, 0.2592]]}}, "notes_on_the_results": {"notes": ["The crystal's relaxation began in space group Pnma with 20 atoms in the primitive cell, and ended within 0.03 Å of the higher symmetry of space group Pm-3m.", "Through its 12 O, Ba shares faces with 6 Ba and 8 Ru, and corners with 12 Ba. Through its 6 O, Ru shares faces with 8 Ba, and corners with 6 Ru (Ru–O–Ru 180°).", "The crystal lies 32 meV per atom above another structure of this formula, one from the Materials Project in space group P6_3/mmc. That structure has a formation energy of −2.047 eV per atom and 13.7 Å³ per atom, and is listed with 20 atoms in its primitive cell. On its own mesh of k-points, that structure's gap is zero in r²SCAN (a full calculation may find another magnetic order, and a gap that differs by about 1 eV)."]}, "run_times": {"relaxation_and_ground_state": ["The learned potential PET-MAD, first guess at the structure, which DFT may not use (20 atoms): 14 s on 4 vCPUs (AMD EPYC).", "r²SCAN single point, 9 runs: from 12 s (20 atoms, 96 k-points, light settings) to 30 s (20 atoms, 128 k-points, spin-polarised, light settings) on 4 vCPUs (AMD EPYC), summing to 2.9 min.", "r²SCAN single point, 9 runs (spin-polarised, light settings): from 8 s (20 atoms, 96 k-points) to 26 s (40 atoms, 54 k-points) on 16 vCPUs (AMD EPYC), summing to 2.6 min.", "r²SCAN relaxation, 7 runs (spin-polarised): from 23 s (20 atoms, 360 k-points, 3 steps) to 2.6 min (40 atoms, 96 k-points, 14 steps) on 16 vCPUs (AMD EPYC), summing to 8.1 min.", "r²SCAN single point with band energies (5 atoms, 1,296 k-points, bands at 292 k-points, spin-polarised): 8 s on 16 vCPUs (AMD EPYC).", "Together these used 3.1 vCPU-hours."]}}